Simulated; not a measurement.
{"fragment": "Co(tmeda)Cl2", "formula": "CoC6H16N2Cl2", "abbreviations": {"tmeda": "tetramethylethylenediamine, C6H16N2"}, "face": "CoSi₂(110)", "about": "Part of a network of reactions for the thermal atomic layer deposition of CoSi2 on itself. The slab was cut from the crystal at rev-vdW-DF2's lattice (a = 5.349 Å), and is 7.6 Å thick, with its lowest 60% of atoms held and Co and Si outermost. In rev-vdW-DF2 its surface energy is 16% above that of the lowest face that was tried, (111), at chemical potentials midway between those of the film's equilibria with its two neighbouring solids. In rev-vdW-DF2's tests of this slab with Cl, CO and an adatom, a finer k-mesh than the energies' moved an energy of adsorption by up to 0.03 eV (1.8%), a wider cell (where the site was the same) by 0.02 eV (1.3%), and more held layers by 0.03 eV (1.8%), where the percentages are of those energies' mean size.", "method": "Plane-wave PAW DFT. rev-vdW-DF2 made the structures and vibrations, from starts that learned potentials proposed, and r²SCAN+rVV10, optB88-vdW and RPBE are single points on those structures. optB88-vdW is close kin to rev-vdW-DF2, so their agreement shows little, and RPBE has no dispersion, so it binds large fragments too weakly. A star marks what is adsorbed. Each fragment is alone in its cell on a clean face, where a film that grows is crowded and rough. Energies are electronic, with no zero-point energy unless they say so. The slab is Co40Si80, with its lowest 72 atoms held, in a cell of 1.62 nm² by 27.5 Å, with a dipole correction. Its k-mesh is 2×2 shifted for structures and 2×2 shifted for energies, which are extrapolated from a Gaussian smearing of 0.2 eV. Each energy had a search for lower electronic states. rev-vdW-DF2's also tested for a magnet, and the other methods have spin only where it found one. Free molecules and solids were relaxed in rev-vdW-DF2 too, in cells and meshes of their own, and each method has one cutoff for them and the slab. Atoms count as bonded within 1.22 times the sum of their covalent radii plus 0.1 Å, and hollows of different stacking aren't told apart. Wavenumbers are with the slab held still, so by the reduced mass the stretch of a bond to one of its atoms is too low, by up to about half where that atom is much the lighter.", "search": "The learned potential PET-MAD relaxed 112 starts, which were made by bringing the free molecule down onto the face, and as that could put its centre on the slab, 72 more that were docked. It then tried 96 changes to the lowest. Another learned potential relaxed 144 more starts. DFT relaxed 5 of the proposed structures.", "known_errors": ["Against 9 binding energies of H, O and small molecules on Ru, Rh and Ir, derived from measurements, the mean absolute error was 0.33 eV (29% of the mean size) in rev-vdW-DF2, 0.49 (43%) in r²SCAN+rVV10, 0.33 (29%) in optB88-vdW and 0.29 (25%) in RPBE. In rev-vdW-DF2, all of them were too strong. RPBE's error is mostly that of NH₃ and two alkanes, which it binds too weakly or not at all. In rev-vdW-DF2, 7 differences between them of over 0.2 eV (0.61 on average) were 25% off, and 100% had the right sign. So rev-vdW-DF2 missed our pass mark (0.2 eV and 25%, with differences under 50% off and 85% right in sign). Trends between faces are barely tested. No measured case had a halogen, a precursor or a large ligand, or was on Mo or a compound.", "In all 26 whole reactions that were checked against tabulated enthalpies (of metal halides, carbonyls and RuO₄), all four methods put the way from the gaseous precursor to the film too far uphill, by a mean 1.6 to 1.9 eV a molecule (47% to 57% of the mean size). Their spread doesn't show this error, and how it's shared among the steps is unknown.", "A random 75 early fragments were searched again, about three times as hard and from another seed. In rev-vdW-DF2 that found a state over 0.1 eV lower (3% of a mean formation energy) in 6 of them, by at most 0.8 eV. The larger ones among them had had about 50 to 65 starts on PET-MAD, where later ones have 112."], "adsorption_energy_eV": {"reaction": "Co(tmeda)Cl2(g) → Co(tmeda)Cl2*", "unpaired_electrons_in_the_gas": 3, "rev-vdW-DF2": -2.45, "r²SCAN+rVV10": -1.88, "optB88-vdW": -2.43, "RPBE": -0.07, "range": "2.38 eV, 139% of their mean size (0.57 eV without RPBE)", "signs": "agree"}, "formation_energy_eV": {"reaction": "Co(solid) + 6 CH4(g) + 2 NH3(g) + 2 HCl(g) → Co(tmeda)Cl2* + 8 H2(g)", "rev-vdW-DF2": 2.7, "r²SCAN+rVV10": 3.12, "optB88-vdW": 2.39, "RPBE": 6.6, "range": "4.21 eV, 114% of their mean size (0.73 eV without RPBE)", "signs": "agree"}, "desorption": {"about": "Whole, by detailed balance with an ideal gas, assuming that every collision sticks with no barrier, on 15 sites a nm². It may react sooner. The adsorbate's atoms vibrate harmonically on a rigid slab, with imaginary modes and those under 50 cm⁻¹ raised to that, which understates the entropy of what is loosely bound.", "°C": [200, 300, 400], "rev-vdW-DF2_zero_point_change_on_adsorbing_eV": 0.04, "free_energy_of_adsorption_at_10_Pa_eV": {"rev-vdW-DF2": [-0.84, -0.51, -0.19], "r²SCAN+rVV10": [-0.27, 0.06, 0.38], "optB88-vdW": [-0.81, -0.49, -0.17]}, "log10_rate_constant_per_s": {"rev-vdW-DF2": [-5.2, -0.8, 2.2], "r²SCAN+rVV10": [0.9, 4.2, 6.5], "optB88-vdW": [-5.0, -0.6, 2.4], "range": [6.1, 5.0, 4.3]}, "unbound_at_this_structure_or_too_weakly_bound_for_a_rate_in": ["RPBE"]}, "in_rev-vdW-DF2": {"bonded": "Co to 2 Si; Cl to 1 Co (×2)", "bonds_to_the_slab_Å": {"Co1–Si(s)": [2.28, 2.28], "Cl26–Co(s)": [2.36], "Cl27–Co(s)": [2.36]}, "own_bonds_Å": {"Co1–N6": 2.26, "C2–N6": 1.48, "N6–C7": 1.48, "N6–C11": 1.48, "C11–C14": 1.52, "Co1–N17": 2.26, "C14–N17": 1.48, "N17–C18": 1.48, "N17–C22": 1.48, "Co1–Cl26": 2.26, "Co1–Cl27": 2.26}, "bader_charge_e": -0.54, "bader_charges_e": {"Co1": 0.33, "C2": 0.3, "N6": -0.93, "C7": 0.3, "C11": 0.31, "C14": 0.31, "N17": -0.93, "C18": 0.3, "C22": 0.3, "Cl26": -0.53, "Cl27": -0.53}, "work_function_eV": {"clean": 5.1, "with_it": 3.82}, "d_band_centre_of_the_bonded_atoms_when_clean_eV": -1.15, "largest_move_of_a_slab_atom_Å": 0.22, "wavenumbers_cm-1": "47 58 61 75 95 107 115 133 177 187 188 192 209 225 229 237 249 273 274 276 302 309 321 376 377 441 444 454 482 572 762 784 915 939 989 992 1003 1022 1050 1079 1081 1102 1141 1163 1191 1224 1224 1267 1270 1333 1367 1386 1389 1410 1418 1421 1423 1424 1428 1438 1441 1449 1449 1453 1454 2877 2883 2884 2889 2895 2897 2957 2957 2980 2998 3001 3002 3042 3043 3060 3061", "poses_and_their_eV_above_it_on_the_structures_mesh": [["Co to 2 Si; Cl to 1 Co (×2)", 0.0], ["Co to 2 Si; Cl to 1 Co (×2)", 0.02], ["Co to 1 Co and 2 Si; Cl to 1 Co and 1 Si; Cl to 1 Co", 0.17]], "structure_Å": "Co1 0.00 0.00 1.89; C2 0.20 -2.75 3.41; H3 -0.87 -2.79 3.19; H4 0.42 -3.34 4.31; H5 0.74 -3.19 2.56; N6 0.65 -1.35 3.58; C7 2.10 -1.39 3.84; H8 2.62 -1.77 2.94; H9 2.49 -0.40 4.06; H10 2.31 -2.07 4.69; C11 -0.06 -0.75 4.74; H12 -1.11 -1.06 4.68; H13 0.35 -1.16 5.69; C14 0.05 0.76 4.74; H15 -0.35 1.17 5.69; H16 1.11 1.06 4.68; N17 -0.65 1.35 3.58; C18 -0.21 2.75 3.40; H19 -0.75 3.19 2.55; H20 0.87 2.79 3.19; H21 -0.43 3.35 4.31; C22 -2.11 1.40 3.83; H23 -2.32 2.08 4.68; H24 -2.62 1.77 2.93; H25 -2.50 0.40 4.06; Cl26 2.04 0.98 1.84; Cl27 -2.04 -0.98 1.83; Si(s) -0.96 0.93 0.04; Si(s) 0.97 -0.93 0.04; Co(s) 3.25 0.06 0.02; Co(s) -3.24 -0.06 0.02"}, "doubts": ["Some of these results are doubtful; see the notes after them."], "notes_on_the_results": {"doubts": ["In DFT 1 of its 5 starts didn't stay whole, and the lowest of those became Co(tmeda)Cl* + Cl*, so this minimum may be a high and short-lived one, whose energy is no guide to how strongly the face binds it."]}, "run_times": ["a search for a fragment's poses with the learned potential PET-MAD (147 atoms): 3,874 s on 16 vCPUs (Intel Xeon).", "relaxations with a learned potential, and not DFT (147 atoms): 36 s on one shared H100.", "rev-vdW-DF2 relaxation of a slab, 6 runs (120 to 147 atoms): 55 to 1,455 s each on 16 vCPUs (AMD EPYC, Intel Xeon).", "rev-vdW-DF2 single point on a slab, with a search for lower electronic states, 3 runs (120 to 147 atoms): 70 to 444 s each on 16 vCPUs (AMD EPYC, Intel Xeon).", "r²SCAN+rVV10 single point on a slab, with a search for lower electronic states, 2 runs (120 to 147 atoms): 239 to 425 s each on 16 vCPUs (AMD EPYC, Intel Xeon).", "optB88-vdW single point on a slab, with a search for lower electronic states, 2 runs (120 to 147 atoms): 33 to 108 s each on 16 vCPUs (AMD EPYC, Intel Xeon).", "RPBE single point on a slab, with a search for lower electronic states, 2 runs (120 to 147 atoms): 49 to 152 s each on 16 vCPUs (AMD EPYC, Intel Xeon).", "rev-vdW-DF2 force constants of an adsorbate by finite differences in the DFT code, 5 runs (147 atoms): 854 to 2,607 s each on 16 vCPUs (AMD EPYC, Intel Xeon)."]}